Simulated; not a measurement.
{"formula": "CaY2Au3In3", "space_group": "Amm2", "property": "relaxed structure and formation energy", "method": {"name": "r²SCAN", "program": "our DFT code", "known_error": "On alloys and other crystals with few anions or none in our tests, it missed measured formation enthalpies by 0.05 eV per atom and volumes by 1.5% on average. Its competing phases and elements may have used any of our builds. Put on one zero, their energies agreed within 0.13 meV per atom in nine of ten, but about one magnetic run in fifty ended in another state."}, "notes": ["A learned potential took the relaxation's first steps, and DFT finished it. No distortion of lower symmetry was looked for, except any that an order of spins or orbitals brings, so the crystal may be unstable against one.", "The values with spin–orbit coupling rest on a further run, with no atom moved. All the others leave it out. In our tests on six compounds, our DFT code and VASP differed by 0.01 eV per atom on average in the coupling's effect on the formation energy.", "The hull is built from a list of measured and predicted phases of these elements, in the same method. Most of those were relaxed by a learned potential and then loosely by DFT, which in a few left the potential's cell as it was.", "In our tests the cohesive energies of 22 transition metals missed by 0.4 eV per atom on average, and a compound carries its elements' errors in proportion.", "The states at the Fermi level are averaged over about 0.1 eV.", "A label such as Au1 counts that element's sites, in the structure's order.", "Our list of phases has no other structure of this formula, so none was compared."], "values": {"formation_energy_eV_per_atom": -0.827, "energy_above_hull_meV_per_atom": 7, "cohesive_energy_eV_per_atom": 3.91, "band_gap_eV": 0.0, "states_at_fermi_level_per_eV_per_atom": 0.46, "unenhanced_sommerfeld_coefficient_mJ_per_K2_per_mol_of_atoms": 1.08, "density_g_per_cm3": 9.25, "volume_Å3_per_atom": 22.99, "magnetic_order": "none", "formation_energy_with_spin_orbit_eV_per_atom": -0.85, "band_gap_with_spin_orbit_eV": 0.0, "states_at_fermi_level_with_spin_orbit_per_eV_per_atom": 0.45, "dimensions_of_bonding": 3, "is_polar": true, "nearest_neighbours_Å": {"Au–In": 2.82, "Y–Au": 3.06, "Ca–Au": 3.12}, "neighbours": {"Ca": "5 Au (4 at 3.12 and 1 at 3.19 Å) and 6 In (2 at 3.25 and 4 at 3.37 Å)", "Y": "5 Au (2 at 3.06, 2 at 3.07 and 1 at 3.13 Å) and 6 In (2 at 3.27, 2 at 3.40 and 2 at 3.42 Å)", "Au1": "6 In (2 at 2.82 and 4 at 2.84 Å), 2 Y at 3.13 Å and 1 Ca at 3.19 Å", "Au2": "3 In (1 at 2.90, 1 at 2.92 and 1 at 2.94 Å), 4 Y (2 at 3.06 and 2 at 3.07 Å) and 2 Ca at 3.12 Å", "In1": "4 Au (2 at 2.82 and 2 at 2.92 Å), 2 Ca at 3.25 Å and 4 Y at 3.40 Å", "In2": "4 Au (2 at 2.84, 1 at 2.90 and 1 at 2.94 Å), 4 Y (2 at 3.27 and 2 at 3.42 Å) and 2 Ca at 3.37 Å"}, "shortest_distances_of_other_pairs_Å": {"In–In": 3.48, "Ca–Ca": 3.94, "Y–Y": 3.94, "Au–Au": 3.94}, "lowest_mixture_of_other_formulas": [{"formula": "YAuIn", "space_group": "P-62m", "share_of_atoms": 0.667, "formation_energy_eV_per_atom": -0.868, "structure_is_from": "the Materials Project"}, {"formula": "CaAuIn", "space_group": "Pnma", "share_of_atoms": 0.333, "formation_energy_eV_per_atom": -0.765, "structure_is_from": "the Materials Project"}], "energy_above_that_mixture_meV_per_atom": 7}, "structure": {"cell": {"a": 3.936, "b": 13.481, "c": 7.801}, "sites": [["Ca", "2a", 0, 0, 0], ["Y", "4d", 0, 0.2025, 0.3951], ["Au", "2a", 0, 0, 0.5913], ["Au", "4e", 0.5, 0.1697, 0.1001], ["In", "2b", 0.5, 0, 0.3321], ["In", "4e", 0.5, 0.129, 0.7297]], "relaxed_in": "r²SCAN", "before_relaxation": {"source": "a calculated one from the Open Quantum Materials Database", "space_group": "Amm2", "cell": {"a": 3.95, "b": 13.586, "c": 7.833}, "sites": [["Ca", "2a", 0, 0, 0], ["Y", "4d", 0, 0.2022, 0.3944], ["Au", "2a", 0, 0, 0.5931], ["Au", "4e", 0.5, 0.1689, 0.0988], ["In", "2b", 0.5, 0, 0.3328], ["In", "4e", 0.5, 0.1302, 0.7291]]}}, "notes_on_the_results": {"notes": ["The formation energy is relative to fcc Ca, hcp Y (ferromagnetic in r²SCAN, unlike the real metal; the moments lower that metal by about 40 meV per Y atom), fcc Au and tetragonal In.", "No lower state came from starting with parallel or opposed spins."]}, "run_times": {"relaxation_and_ground_state": ["The learned potential PET-MAD, first guess at the structure, which DFT may not use (9 atoms): 10 s on 4 vCPUs (Intel Xeon).", "Our DFT code, r²SCAN single point, 9 runs (9 atoms): from 14 s (150 k-points, light settings) to 40 s (480 k-points) on 4 vCPUs (AMD EPYC), summing to 3.8 min.", "Our DFT code, r²SCAN single point, 4 runs (18 atoms, spin-polarised, light settings): from 17 s (84 k-points) to 22 s (90 k-points) on 16 vCPUs (AMD EPYC), summing to 79 s.", "Our DFT code, r²SCAN relaxation (9 atoms, 180 k-points, 5 steps): 11 s on 16 vCPUs (AMD EPYC).", "Our DFT code, r²SCAN single point with band energies (9 atoms, 224 k-points, bands at 205 k-points): 23 s on 16 vCPUs (AMD EPYC).", "Our DFT code, r²SCAN single point with density of states (9 atoms, 96 k-points, 768-point k-mesh for the density of states): 15 s on 16 vCPUs (AMD EPYC).", "Our DFT code, r²SCAN+SOC single point with density of states (9 atoms, 96 k-points, 768-point k-mesh for the density of states): 50 s on 16 vCPUs (AMD EPYC).", "Together these used 63 vCPU-minutes."]}}